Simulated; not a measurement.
{"formula": "Al3O3N", "space_group": "Pnma", "property": "Seebeck coefficient against doping and temperature", "of": {"carriers": "electrons"}, "method": {"name": "Boltzmann equation at a constant relaxation time, on r²SCAN's bands with spin–orbit coupling", "program": "The DFT code and BoltzTraP2 26.3.1", "known_error": "In our only tests with gaps over 1 eV in r²SCAN, on three oxides and TiCoSb, whose gaps reach 2.2 eV, it fell short of all 14 measured coefficients, typically by a third."}, "notes": ["BoltzTraP2 interpolated the bands from 150 k-points that symmetry leaves distinct, and misses further points near the edges by about 1 meV.", "Each mass is that of one parabolic band with as many electrons and the same conductivity or Seebeck coefficient.", "The values without an axis are for grains of all orientations side by side.", "While one sign of carrier conducts, the coefficient depends on how the relaxation time changes with energy, and not on its length. The second set of values has scattering in proportion to the density of states, which in doped crystals missed measurements by more, nearly always falling short, and sometimes had the wrong sign.", "The highest power factor is sought among the dopings of 10¹⁷ to 10²¹ per cm³ that give the coefficient the carriers' own sign, and leave the Fermi level within 0.5 eV of the gap.", "Doping only moves the Fermi level in the static crystal's bands, which is crude at 10²¹ per cm³. Phonon drag and polarons are left out, and whether the crystal can be so doped or so heated isn't calculated.", "The remaining notes are on the crystal's structure and ground state.", "The gap in r²SCAN is typically 20 to 30% too narrow, by our tests."], "caution": "Some of these results are doubtful; see the notes after them.", "values": {"net_doping_per_cm3": [1e+18, 1e+19, 1e+20, 1e+21], "seebeck_coefficient_microvolt_per_K": {"300 K": [-369, -182, -53, null], "600 K": [-459, -265, -101, null], "900 K": [-512, -316, -139, null]}, "seebeck_coefficient_with_scattering_by_density_of_states_microvolt_per_K": {"300 K": [-320, -141, -33, null], "600 K": [-410, -218, -66, null], "900 K": [-462, -267, -97, null]}, "seebeck_coefficient_by_axis_microvolt_per_K": {"a": {"300 K": [-369, -182, -53, null], "600 K": [-459, -264, -100, null], "900 K": [-512, -316, -138, null]}, "b": {"300 K": [-369, -182, -54, null], "600 K": [-459, -265, -101, null], "900 K": [-513, -317, -139, null]}, "c": {"300 K": [-369, -182, -54, null], "600 K": [-459, -265, -101, null], "900 K": [-512, -316, -139, null]}}, "conductivity_over_relaxation_time_1e18_per_ohm_m_s": {"300 K": [0.073, 0.72, 6.8, null], "600 K": [0.071, 0.71, 6.7, null], "900 K": [0.069, 0.68, 6.6, null]}, "conductivity_over_relaxation_time_by_axis_1e18_per_ohm_m_s": {"a": {"300 K": [0.069, 0.68, 6.4, null], "600 K": [0.066, 0.66, 6.3, null], "900 K": [0.064, 0.64, 6.1, null]}, "b": {"300 K": [0.074, 0.73, 6.9, null], "600 K": [0.072, 0.72, 6.8, null], "900 K": [0.07, 0.7, 6.7, null]}, "c": {"300 K": [0.077, 0.76, 7.2, null], "600 K": [0.074, 0.74, 7.0, null], "900 K": [0.072, 0.72, 6.9, null]}}, "fermi_level_above_the_conduction_band_bottom_eV": {"300 K": [-0.04, 0.03, 0.2, null], "600 K": [-0.15, -0.02, 0.19, null], "900 K": [-0.27, -0.08, 0.17, null]}, "conductivity_mass_in_electron_masses": {"300 K": [0.39, 0.39, 0.41, null], "600 K": [0.4, 0.4, 0.42, null], "900 K": [0.41, 0.41, 0.43, null]}, "seebeck_mass_in_electron_masses": {"300 K": [0.38, 0.38, 0.39, null], "600 K": [0.38, 0.38, 0.39, null], "900 K": [0.39, 0.39, 0.39, null]}, "highest_power_factor_over_relaxation_time_1e10_W_per_m_K2_s": {"300 K": 2.5, "600 K": 7.1, "900 K": 13}, "doping_at_that_power_factor_per_cm3": {"300 K": 2e+19, "600 K": 6e+19, "900 K": 1e+20}, "seebeck_coefficient_at_that_power_factor_microvolt_per_K": {"300 K": -131, "600 K": -135, "900 K": -136}, "gap_of_these_bands_eV": 5.05}, "structure": {"cell": {"a": 5.66, "b": 5.613, "c": 7.995}, "sites": [["Al", "4a", 0, 0, 0], ["Al", "4c", 0.007, 0.25, 0.3822], ["Al", "4c", 0.2499, 0.25, 0.7429], ["O", "4c", 0.2405, 0.25, 0.9876], ["O", "8d", 0.0017, 0.0134, 0.7539], ["N", "4c", 0.2729, 0.25, 0.5083]], "relaxed_in": "r²SCAN", "starting_structure": "a calculated one from the Alexandria database"}, "ground_state": {"method": "r²SCAN", "program": "dft", "energy_above_hull_meV_per_atom": 54, "magnetic_order": "none"}, "notes_on_the_results": {"notes": ["The bands have a gap of 5.05 eV, against a gap of 5.05 eV without spin–orbit coupling.", "Within 0.3 eV of their bottom, the conduction bands have minima at Γ (one valley).", "A null Seebeck coefficient at one doping is where the Fermi level would lie over 0.5 eV beyond the gap, which wasn't calculated."]}, "run_times": {"this_property": ["r²SCAN+SOC single point with band energies, 3 runs (28 atoms, 36 k-points): from 16 s (bands at 36 k-points) to 33 s (bands at 86 k-points) on 16 vCPUs (AMD EPYC), summing to 75 s.", "BoltzTraP2, band interpolation and Boltzmann transport (28 atoms, 9 bands, 150 irreducible k-points): 6 s on 4 vCPUs (AMD EPYC).", "BoltzTraP2, band interpolation and search for valleys (28 atoms, 9 bands, 150 irreducible k-points): 3 s on 4 vCPUs (AMD EPYC).", "Together these used 21 vCPU-minutes."]}}